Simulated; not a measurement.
{"series": "dissociative adsorption, as the crystal changes (reaction: Si₃H₈(g) → Si₃H₇* + H*; face: (111)-2×2 with adatoms; cover of the other sites: none; site: an adatom and the nearest rest atom)", "what_changes": "the crystal", "about": "These values are gathered from the members' own records, and the series may have further members that aren't given here. A pair of members is compared in the methods that have both. The methods disagree on it if two put it in opposite orders, each by more than any stated margin, and it's otherwise too close to tell if one is within that margin. Signs are counted likewise. A percentage is null where the mean size is within the margin. Agreement between methods doesn't show that they're right.", "quantities": [{"quantity": "the adsorption energy, in eV", "methods_and_checks": ["Plane-wave PAW DFT on slabs in the DFT code, with no zero-point terms. A learned potential proposed the structures, r²SCAN+rVV10 converged them, and any other method is a single point on those. This sort of step missed our check against measurements. Against 3 measured activation energies of hydrides' and HCl's sticking on Si(001) and Ge(001), with zero-point terms added and the lowest of our mechanisms for each, r²SCAN+rVV10 was off by 0.33 eV on average (98% of their mean size), and too low in each. On the same structures the error was 0.26 eV (77%) in HSE06-D3(BJ), 0.21 eV (62%) in rev-vdW-DF2, 0.19 eV (57%) in RPBE. An apparent activation energy of sticking is only a rough measure of the saddle's energy from the gas. RPBE has no dispersion term, so can put a state that dispersion binds, as it does a large adsorbed molecule, far too high. The methods' agreement is therefore also counted without it."], "members": [{"member": "Ge, at an adatom and the nearest rest atom (bare Ge and bare Ge)", "r²SCAN+rVV10": -0.46, "HSE06-D3(BJ)": -0.71, "rev-vdW-DF2": -0.46, "RPBE": 0.28}, {"member": "Si, at an adatom and the nearest rest atom (bare Si and bare Si)", "note": "Its own record lists a doubt.", "r²SCAN+rVV10": -0.48, "HSE06-D3(BJ)": -0.75, "rev-vdW-DF2": -0.51, "RPBE": 0.25}], "agreement": {"margin": 0.03, "all methods but RPBE": {"on_each_member's_sign": {"agree": 2, "disagree": 0}, "on_each_pair's_order": {"agree": 0, "disagree": 0, "too_close_to_tell": 1}}, "all methods": {"on_each_member's_sign": {"agree": 0, "disagree": 2}, "on_each_pair's_order": {"agree": 0, "disagree": 0, "too_close_to_tell": 1}}, "HSE06-D3(BJ) against r²SCAN+rVV10": {"on_each_member's_sign": {"agree": 2, "disagree": 0}, "on_each_pair's_order": {"agree": 0, "disagree": 0, "too_close_to_tell": 1}, "mean_difference": -0.26, "mean_absolute_difference_as_percent_of_the_mean_size": 55.3, "mean_absolute_difference_in_changes_between_members_as_percent_of_their_mean_size": null}, "rev-vdW-DF2 against r²SCAN+rVV10": {"on_each_member's_sign": {"agree": 2, "disagree": 0}, "on_each_pair's_order": {"agree": 0, "disagree": 0, "too_close_to_tell": 1}, "mean_difference": -0.015, "mean_absolute_difference_as_percent_of_the_mean_size": 3.2, "mean_absolute_difference_in_changes_between_members_as_percent_of_their_mean_size": null}, "RPBE against r²SCAN+rVV10": {"on_each_member's_sign": {"agree": 0, "disagree": 2}, "on_each_pair's_order": {"agree": 0, "disagree": 0, "too_close_to_tell": 1}, "mean_difference": 0.735, "mean_absolute_difference_as_percent_of_the_mean_size": 156.4, "mean_absolute_difference_in_changes_between_members_as_percent_of_their_mean_size": null}}}, {"quantity": "the reaction energy, in eV", "methods_and_checks": ["Plane-wave PAW DFT on slabs in the DFT code, with no zero-point terms. A learned potential proposed the structures, r²SCAN+rVV10 converged them, and any other method is a single point on those. This sort of step missed our check against measurements. Against 3 measured activation energies of hydrides' and HCl's sticking on Si(001) and Ge(001), with zero-point terms added and the lowest of our mechanisms for each, r²SCAN+rVV10 was off by 0.33 eV on average (98% of their mean size), and too low in each. On the same structures the error was 0.26 eV (77%) in HSE06-D3(BJ), 0.21 eV (62%) in rev-vdW-DF2, 0.19 eV (57%) in RPBE. An apparent activation energy of sticking is only a rough measure of the saddle's energy from the gas. RPBE has no dispersion term, so can put a state that dispersion binds, as it does a large adsorbed molecule, far too high. The methods' agreement is therefore also counted without it."], "members": [{"member": "Ge, at an adatom and the nearest rest atom (bare Ge and bare Ge)", "r²SCAN+rVV10": -1.21, "HSE06-D3(BJ)": -1.58, "rev-vdW-DF2": -0.88, "RPBE": -0.08}, {"member": "Si, at an adatom and the nearest rest atom (bare Si and bare Si)", "note": "Its own record lists a doubt.", "r²SCAN+rVV10": -2.23, "HSE06-D3(BJ)": -2.62, "rev-vdW-DF2": -2.05, "RPBE": -1.18}], "agreement": {"margin": 0.03, "all methods but RPBE": {"on_each_member's_sign": {"agree": 2, "disagree": 0}, "on_each_pair's_order": {"agree": 1, "disagree": 0}}, "all methods": {"on_each_member's_sign": {"agree": 2, "disagree": 0}, "on_each_pair's_order": {"agree": 1, "disagree": 0}}, "HSE06-D3(BJ) against r²SCAN+rVV10": {"on_each_member's_sign": {"agree": 2, "disagree": 0}, "on_each_pair's_order": {"agree": 1, "disagree": 0}, "mean_difference": -0.38, "mean_absolute_difference_as_percent_of_the_mean_size": 22.1, "mean_absolute_difference_in_changes_between_members_as_percent_of_their_mean_size": 2.0}, "rev-vdW-DF2 against r²SCAN+rVV10": {"on_each_member's_sign": {"agree": 2, "disagree": 0}, "on_each_pair's_order": {"agree": 1, "disagree": 0}, "mean_difference": 0.255, "mean_absolute_difference_as_percent_of_the_mean_size": 14.8, "mean_absolute_difference_in_changes_between_members_as_percent_of_their_mean_size": 14.7}, "RPBE against r²SCAN+rVV10": {"on_each_member's_sign": {"agree": 2, "disagree": 0}, "on_each_pair's_order": {"agree": 1, "disagree": 0}, "mean_difference": 1.09, "mean_absolute_difference_as_percent_of_the_mean_size": 63.4, "mean_absolute_difference_in_changes_between_members_as_percent_of_their_mean_size": 7.8}}}]}